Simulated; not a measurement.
{"formula": "MgScInCl6", "space_group": "P-31c", "property": "Bader charges", "method": {"name": "r²SCAN+rVV10, with Bader's analysis of the density", "program": "our DFT code", "known_error": "In our tests on over 100 crystals, our DFT code's and VASP's mean charges of an element differed by 0.01 e in the median, and by about 0.3 e at most, in perchlorates, where our DFT code's match a calculation with all the electrons."}, "notes": ["A Bader charge is not an oxidation state: in a salt it's usually smaller, and in an alloy it also counts how the atoms share the space.", "Our own script averages the atoms' charges, and gives any maximum of the density on a bond between two like atoms of a non-metal or metalloid to those atoms.", "The remaining notes are on the crystal's structure and ground state.", "The gap of a halide in r²SCAN+rVV10 is typically 25 to 35% too narrow, by our tests."], "structure": {"cell": {"a": 6.485, "c": 13.614}, "sites": [["Mg", "2c", "1/3", "2/3", 0.25], ["Sc", "2d", "2/3", "1/3", 0.25], ["In", "2b", 0, 0, 0], ["Cl", "12i", 0.0008, 0.3738, 0.6449]], "relaxed_in": "r²SCAN+rVV10", "starting_structure": "a calculated one from the Alexandria database"}, "values": {"mean_charges_e": {"Mg": 1.74, "Sc": 2.02, "In": 0.86, "Cl": -0.77}, "mean_basin_volumes_Å3": {"Mg": 5.5, "Sc": 9.6, "In": 31.2, "Cl": 32.5}}, "ground_state": {"method": "r²SCAN+rVV10", "program": "our DFT code", "energy_above_hull_meV_per_atom": 16, "magnetic_order": "none"}, "notes_on_the_results": {"notes": ["The basins leave out 3% of the cell, where the density is under 0.001 electrons per bohr³."]}, "run_times": {"this_property": ["Our DFT code, r²SCAN+rVV10 single point with Bader charges (18 atoms, 108 k-points): 8 s on 16 vCPUs (Intel Xeon)."]}}